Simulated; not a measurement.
{"material": "amorphous SiO₂/largely crystalline HfO₂ with an oxide layer of 50% In and 50% Nb", "family": "dipole layers between amorphous silica and largely crystalline hafnia", "design": {"dopant": "Nb", "codopant": "In", "share": 50}, "added_cations_1e14_per_cm2": {"In": 3.63, "Nb": 3.63}, "method": "Learned potentials made this structure. NEP89 quenched the two films, and PET-MAD relaxed them, and then, with every mass set to 25 u, melted the middle of the stack at 5000 K, held it at 3200 K for 4.5 ps, cooled it to 1400 K in 9 ps and then to 100 K, and relaxed it. r²SCAN at 500 eV (PAW, Γ point, dipole correction) then relaxed it for up to 12 steps, towards 0.12 eV/Å. Atoms tagged 0 stayed where the potentials put them, and those tagged 2 moved as one body. The undoped stacks' and crystalline oxides' values were calculated beforehand in the DFT code, with the same PAW files. A threshold shift is the vacuum step of a blank, which is the same stack with a layer of HfO₂, less this stack's.", "check_against_measurements": "This method missed its check: for six elements, differences between mean shifts were 0.32 V off, where 0.25 was allowed and predicting no change gives 0.44. That supports a large change's direction, and not its size. The other quantities are unchecked. No measured shift was compared for In. No measured shift was compared for Nb.", "limits": "There is no silicon channel, gate metal or fixed charge, and the layer was put at the interface by hand. The potentials have no explicit long-range electrostatics. PET-MAD's energies favour large dipoles more than r²SCAN's do, so it probably exaggerates differences between layers. The slab's free faces can set its gap. The melt's height is fixed by an assumed volume for each oxide, which the added thickness mostly repeats.", "note": "This is one small glass. Its step scatters from glass to glass by 0.6 to 1.2 V, depending on the layer, so only the mean of many is a prediction. A state's shares are as the DFT code divides it among the atoms, and another division would give other shares.", "zero_of_the_shifts": "The blank only adds HfO₂ to HfO₂, which should shift nothing, yet its vacuum step lies 0.26 ± 0.05 V from that of the stack with no layer, for an unknown cause. So the zero of these shifts is unsure by about that much, and those from the blank were mostly more negative than the measured ones. This layer's mean shift is negative from the blank and positive from the stack with no layer, so the calculation doesn't show which way it moves a threshold.", "threshold_shift_of_all_cells_V": {"mean": -0.036, "standard_error": 0.068, "cells": 126, "mean_from_the_stack_with_no_layer": 0.229}, "r2SCAN": {"vacuum_step_hafnia_less_silica_eV": -1.494, "slab_gap_eV": 3.252, "highest_filled_state_shares": {"O": 0.95, "Si": 0.0, "Hf": 0.05, "Nb": 0.0, "In": 0.0}, "lowest_empty_state_shares": {"O": 0.36, "Si": 0.01, "Hf": 0.02, "Nb": 0.54, "In": 0.07}, "threshold_shift_V": -0.05, "largest_force_left_eV_per_angstrom": 0.095, "dopants": {"In": {"effective_coordination_number": 5.14, "oxygen_bond_angstrom": 2.161, "share_of_its_oxygens_on_Si": 0.16, "share_of_its_oxygens_on_Hf": 0.68}, "Nb": {"effective_coordination_number": 4.58, "oxygen_bond_angstrom": 1.922, "share_of_its_oxygens_on_Si": 0.24, "share_of_its_oxygens_on_Hf": 0.41}}, "Si_O_Si_bridges": 45, "oxygens_on_one_Si": 6, "O_O_bonds": 0}, "structure_from_the_learned_potentials": {"cell_angstrom": [10.5, 10.5, 30.0], "elements": "O Si Si Si O O O Si O O O O O O O Si O O Si Si O O Si O O Si O O Si O Si O Si O Si O O O Si O O O O O Si Si O O O Si O O O O Si O O Si O O O O O Si O Si O Si Si Si O O O O O Hf O Hf O O Hf Hf Hf Hf Hf O O O Hf O O O O Hf O Hf O O O O O O O O O O O O O Hf O Hf Hf O Hf Hf O O O O Hf Hf O O O Hf O O Hf O Hf Hf Hf O O O Hf O O O O Hf O O Nb O Nb In O In O Nb O Nb O O O In In O O O O O O O O O", "tags": "111010100110101011000100100011101000011111101111011010101000010100111010111121111111212121222221221212221222122122211111211122211122221122122121111111111111111111111111", "positions_angstrom": [[2.806, 3.805, 15.416], [7.172, 8.626, 10.623], [0.044, 9.455, 12.217], [6.634, 8.382, 7.7], [5.14, 2.751, 13.534], [3.826, 2.789, 9.015], [7.53, 9.952, 11.505], [9.465, 2.589, 8.467], [0.504, 2.255, 8.004], [8.757, 6.264, 13.524], [9.458, 8.792, 13.225], [0.215, 10.23, 7.961], [5.928, 7.904, 11.37], [9.564, 5.928, 6.28], [5.221, 0.628, 12.008], [0.152, 10.073, 6.326], [0.312, 3.206, 11.778], [6.036, 2.94, 11.046], [8.408, 1.641, 6.031], [4.251, 2.934, 7.475], [5.741, 6.997, 7.702], [3.924, 7.812, 12.991], [5.97, 5.375, 7.622], [7.142, 5.053, 6.559], [7.043, 5.302, 11.57], [5.689, 0.572, 6.293], [8.088, 7.968, 7.156], [10.138, 7.206, 8.591], [0.014, 1.772, 11.062], [0.169, 8.556, 10.857], [6.033, 4.512, 10.592], [8.391, 1.663, 7.665], [3.372, 3.695, 10.282], [6.766, 9.087, 9.142], [2.854, 0.858, 6.338], [1.548, 0.157, 5.666], [4.211, 0.313, 5.623], [1.234, 1.098, 10.178], [9.918, 7.26, 10.187], [10.106, 2.51, 19.671], [4.436, 4.892, 10.631], [9.008, 7.942, 15.693], [1.911, 4.331, 10.066], [4.683, 4.481, 7.176], [9.538, 7.514, 14.246], [5.543, 7.849, 12.942], [7.4, 4.036, 13.786], [9.316, 2.164, 10.023], [3.076, 2.492, 6.413], [6.638, 2.649, 14.162], [10.353, 5.814, 10.806], [6.43, 4.784, 9.058], [8.358, 7.543, 10.509], [9.149, 4.119, 8.071], [7.358, 5.521, 13.155], [2.651, 0.53, 7.949], [6.714, 5.513, 18.767], [9.586, 7.378, 7.057], [9.504, 0.503, 5.632], [8.792, 3.213, 5.632], [6.974, 1.133, 5.442], [3.434, 2.63, 11.526], [6.045, 9.573, 6.787], [4.915, 2.218, 12.014], [5.433, 1.809, 7.329], [8.686, 4.574, 6.577], [10.176, 0.538, 12.06], [6.579, 0.03, 12.697], [0.917, 4.684, 11.316], [1.196, 0.878, 8.582], [7.258, 1.241, 13.555], [10.424, 8.464, 6.16], [7.915, 2.499, 20.714], [1.768, 5.25, 12.541], [1.607, 2.826, 20.928], [8.396, 6.608, 19.328], [10.163, 1.308, 22.743], [3.256, 4.121, 20.347], [5.004, 7.965, 20.834], [1.541, 5.291, 20.192], [4.784, 1.37, 19.001], [10.315, 4.251, 20.513], [10.247, 9.296, 20.441], [6.677, 9.456, 20.5], [6.663, 5.087, 24.131], [4.899, 5.313, 20.573], [4.915, 9.039, 24.496], [4.906, 2.697, 20.867], [4.915, 7.671, 23.025], [5.009, 8.039, 17.189], [3.159, 3.836, 22.546], [6.663, 6.555, 22.737], [10.167, 3.836, 22.548], [10.163, 5.085, 24.134], [3.161, 1.307, 22.74], [8.558, 1.292, 19.007], [4.91, 3.79, 24.496], [1.416, 9.036, 24.497], [6.873, 8.125, 18.932], [10.162, 6.555, 22.741], [4.773, 10.459, 20.508], [1.415, 3.789, 24.508], [1.412, 0.978, 24.558], [8.413, 0.982, 24.557], [1.383, 0.071, 20.752], [8.41, 6.234, 24.555], [6.67, 3.834, 22.548], [4.914, 0.98, 24.55], [3.577, 5.455, 18.389], [4.914, 2.421, 23.024], [6.671, 9.084, 22.542], [1.394, 1.592, 19.235], [1.412, 7.67, 23.023], [1.412, 6.232, 24.555], [8.414, 7.672, 23.023], [3.38, 9.265, 17.211], [6.636, 2.59, 15.763], [8.345, 10.411, 17.154], [6.172, 6.537, 13.664], [1.373, 7.996, 20.871], [10.163, 10.332, 24.128], [3.015, 9.346, 20.495], [10.213, 3.892, 15.2], [5.298, 4.904, 16.362], [3.165, 6.556, 22.741], [6.666, 10.336, 24.127], [10.165, 9.085, 22.541], [8.531, 10.378, 20.593], [6.6, 3.99, 20.416], [8.45, 7.871, 20.931], [1.412, 2.423, 23.032], [8.415, 2.425, 23.03], [3.162, 10.332, 24.127], [8.418, 3.79, 24.507], [1.457, 8.524, 17.045], [8.421, 5.161, 20.742], [3.162, 5.084, 24.132], [6.667, 1.306, 22.738], [10.361, 0.146, 18.721], [4.915, 6.232, 24.558], [8.417, 9.039, 24.498], [5.026, 6.833, 19.114], [3.162, 9.084, 22.54], [3.145, 9.425, 15.172], [2.464, 8.139, 14.115], [0.8, 2.611, 17.462], [6.897, 4.014, 17.028], [10.008, 9.185, 17.037], [8.251, 5.123, 16.586], [1.244, 4.955, 14.439], [0.647, 7.093, 14.327], [10.163, 3.986, 17.026], [3.192, 7.994, 18.946], [3.417, 5.157, 16.423], [1.293, 5.385, 16.94], [2.877, 0.116, 18.72], [6.069, 3.029, 18.592], [6.54, 9.523, 17.154], [1.352, 6.754, 18.592], [6.132, 9.237, 13.617], [3.065, 6.584, 15.244], [8.564, 2.886, 17.638], [9.969, 7.925, 18.827], [3.174, 2.695, 18.883], [6.666, 0.438, 19.034], [1.48, 9.298, 12.971], [9.891, 5.258, 18.696], [4.838, 0.276, 17.196]]}, "structure_after_r2SCAN": {"cell_angstrom": [10.5, 10.5, 30.0], "elements": "O Si Si Si O O O Si O O O O O O O Si O O Si Si O O Si O O Si O O Si O Si O Si O Si O O O Si O O O O O Si Si O O O Si O O O O Si O O Si O O O O O Si O Si O Si Si Si O O O O O Hf O Hf O O Hf Hf Hf Hf Hf O O O Hf O O O O Hf O Hf O O O O O O O O O O O O O Hf O Hf Hf O Hf Hf O O O O Hf Hf O O O Hf O O Hf O Hf Hf Hf O O O Hf O O O O Hf O O Nb O Nb In O In O Nb O Nb O O O In In O O O O O O O O O", "tags": "111010100110101011000100100011101000011111101111011010101000010100111010111121111111212121222221221212221222122122211111211122211122221122122121111111111111111111111111", "positions_angstrom": [[2.548, 3.67, 15.51], [7.148, 8.582, 10.623], [0.029, 9.374, 12.25], [6.634, 8.382, 7.7], [5.157, 2.717, 13.507], [3.826, 2.789, 9.015], [7.526, 9.884, 11.531], [9.465, 2.589, 8.467], [0.504, 2.255, 8.004], [8.763, 6.172, 13.535], [9.419, 8.731, 13.251], [0.215, 10.23, 7.961], [5.904, 7.856, 11.383], [9.564, 5.928, 6.28], [5.234, 0.566, 12.029], [0.152, 10.073, 6.326], [0.28, 3.142, 11.805], [6.045, 2.87, 11.006], [8.408, 1.641, 6.031], [4.251, 2.934, 7.475], [5.741, 6.997, 7.702], [3.932, 7.715, 13.114], [5.97, 5.375, 7.622], [7.142, 5.053, 6.559], [7.064, 5.207, 11.588], [5.689, 0.572, 6.293], [8.088, 7.968, 7.156], [10.138, 7.206, 8.591], [0.0, 1.714, 11.069], [0.135, 8.49, 10.882], [6.045, 4.455, 10.587], [8.391, 1.663, 7.665], [3.38, 3.655, 10.315], [6.766, 9.087, 9.142], [2.854, 0.858, 6.338], [1.548, 0.157, 5.666], [4.211, 0.313, 5.623], [1.232, 1.075, 10.18], [9.89, 7.207, 10.188], [9.832, 2.199, 19.88], [4.454, 4.842, 10.673], [8.849, 7.848, 15.703], [1.924, 4.319, 10.185], [4.683, 4.481, 7.176], [9.457, 7.464, 14.28], [5.54, 7.78, 12.965], [7.411, 3.961, 13.839], [9.32, 2.132, 10.018], [3.076, 2.492, 6.413], [6.623, 2.583, 14.192], [10.33, 5.762, 10.804], [6.43, 4.784, 9.058], [8.322, 7.483, 10.494], [9.149, 4.119, 8.071], [7.357, 5.433, 13.174], [2.651, 0.53, 7.949], [6.458, 5.226, 18.995], [9.586, 7.378, 7.057], [9.504, 0.503, 5.632], [8.792, 3.213, 5.632], [6.974, 1.133, 5.442], [3.454, 2.556, 11.52], [6.045, 9.573, 6.787], [4.939, 2.155, 11.998], [5.433, 1.809, 7.329], [8.686, 4.574, 6.577], [10.183, 0.461, 12.057], [6.582, -0.038, 12.729], [0.871, 4.64, 11.39], [1.196, 0.878, 8.582], [7.256, 1.176, 13.591], [10.424, 8.464, 6.16], [7.659, 2.242, 20.933], [1.594, 5.2, 12.703], [1.325, 2.541, 21.14], [8.137, 6.322, 19.534], [9.889, 1.039, 22.958], [2.971, 3.84, 20.578], [4.758, 7.68, 21.053], [1.268, 5.001, 20.426], [4.519, 1.089, 19.215], [10.037, 3.94, 20.721], [9.977, 9.019, 20.642], [6.413, 9.178, 20.718], [6.389, 4.818, 24.346], [4.612, 5.028, 20.76], [4.64, 8.77, 24.711], [4.65, 2.423, 21.078], [4.64, 7.402, 23.24], [4.726, 7.739, 17.374], [2.884, 3.568, 22.76], [6.389, 6.286, 22.952], [9.892, 3.568, 22.763], [9.888, 4.817, 24.349], [2.887, 1.039, 22.955], [8.293, 1.006, 19.181], [4.636, 3.521, 24.711], [1.141, 8.767, 24.712], [6.594, 7.842, 19.136], [9.888, 6.287, 22.956], [4.504, 10.181, 20.728], [1.141, 3.52, 24.723], [1.138, 0.71, 24.773], [8.139, 0.713, 24.772], [1.104, -0.205, 20.951], [8.135, 5.965, 24.77], [6.396, 3.566, 22.763], [4.64, 0.711, 24.765], [3.259, 5.25, 18.554], [4.639, 2.152, 23.239], [6.396, 8.815, 22.757], [1.13, 1.318, 19.433], [1.138, 7.402, 23.238], [1.138, 5.963, 24.77], [8.139, 7.404, 23.238], [3.116, 8.991, 17.409], [6.526, 2.496, 15.79], [8.075, 10.107, 17.403], [6.184, 6.464, 13.669], [1.1, 7.72, 21.074], [9.889, 10.064, 24.343], [2.746, 9.086, 20.713], [10.001, 3.721, 15.385], [5.034, 4.637, 16.611], [2.89, 6.288, 22.956], [6.391, 10.067, 24.342], [9.891, 8.816, 22.756], [8.277, 10.106, 20.783], [6.332, 3.704, 20.626], [8.173, 7.596, 21.135], [1.138, 2.154, 23.247], [8.141, 2.156, 23.245], [2.888, 10.063, 24.342], [8.144, 3.522, 24.722], [1.217, 8.261, 17.322], [8.17, 4.889, 20.946], [2.888, 4.816, 24.347], [6.392, 1.038, 22.952], [10.109, -0.127, 18.897], [4.64, 5.964, 24.773], [8.142, 8.77, 24.713], [4.752, 6.549, 19.33], [2.888, 8.815, 22.755], [2.892, 9.204, 15.366], [2.394, 7.968, 14.168], [0.556, 2.398, 17.677], [6.649, 3.764, 17.224], [9.771, 8.919, 17.222], [8.001, 4.911, 16.842], [0.967, 4.86, 14.586], [0.549, 7.033, 14.452], [9.91, 3.753, 17.213], [2.96, 7.742, 19.179], [3.159, 4.982, 16.56], [1.036, 5.202, 17.068], [2.623, -0.143, 18.928], [5.834, 2.74, 18.771], [6.272, 9.216, 17.367], [1.122, 6.469, 18.808], [6.129, 9.166, 13.638], [2.902, 6.414, 15.356], [8.321, 2.622, 17.818], [9.689, 7.643, 19.011], [2.913, 2.426, 19.114], [6.398, 0.167, 19.268], [1.456, 9.158, 13.012], [9.673, 4.971, 18.906], [4.594, -0.007, 17.414]]}, "run_times": ["melt and quench of 2 cells with the learned potential PET-MAD, 64 runs (168 atoms): 4,223 to 6,777 s each on 4 vCPUs (AMD EPYC).", "r²SCAN relaxation, 127 runs (168 atoms): 143 to 1,041 s each on 16 vCPUs (AMD EPYC, Intel Xeon).", "HSE06 single point, 4 runs (168 atoms): 606 to 761 s each on 16 vCPUs (AMD EPYC, Intel Xeon)."]}